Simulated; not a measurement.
{"formula": "Y3Mg2In4", "space_group": "C2/m", "property": "plasma frequency and Fermi velocity", "method": {"name": "r²SCAN", "program": "The DFT code and BoltzTraP2 26.3.1", "known_error": "In our tests on 28 metals, its plasma frequencies missed the measured ones by 13% in the median and were mostly too high, most of all in the magnets Fe and FeSn, at 1.7 and 2.6 times the measured."}, "notes": ["BoltzTraP2 interpolated the bands from 700 irreducible k-points. The sums over the Fermi surface are at 300 K, without spin–orbit coupling. The plasma frequency is Drude's, unscreened. All electrons are taken to have one mean free path λ, which isn't calculated. Correlations that make electrons heavier are left out."], "structure": {"cell": {"a": 11.18, "b": 4.912, "c": 9.256, "beta": 117.25}, "sites": [["Y", "2a", 0, 0, 0], ["Y", "4i", 0.3369, 0, 0.3321], ["Mg", "4i", 0.384, 0, 0.7148], ["In", "4i", 0.0623, 0, 0.392], ["In", "4i", 0.2853, 0, 0.9452]], "relaxed_in": "r²SCAN", "starting_structure": "a calculated one from the Alexandria database"}, "values": {"plasma_frequency_eV": 3.51, "rms_fermi_velocity_1e5_m_per_s": 4.85, "resistivity_times_mean_free_path_1e-16_ohm_m2": 20.5, "lowest_plasma_frequency_eV": 3.16, "highest_plasma_frequency_eV": 3.99, "resistivity_times_mean_free_path_along_best_axis_1e-16_ohm_m2": 16.4, "resistivity_times_mean_free_path_along_worst_axis_1e-16_ohm_m2": 25.2}, "ground_state": {"method": "r²SCAN", "program": "dft", "energy_above_hull_meV_per_atom": 41, "magnetic_order": "none"}, "notes_on_the_results": {"notes": ["The plasma frequency is 3.99 eV at 6° from the normal to the bc plane, 3.33 along b and 3.16 at 6° from c, with a root mean square of 3.51. On their own k-mesh, these sums have 0.50 states per eV and atom at the Fermi level.", "The resistivity times λ is 16.4 × 10⁻¹⁶ Ω m² at 9° from the normal to the bc plane, 21.9 along b and 25.2 at 9° from c, with a harmonic mean of 20.5."]}, "run_times": {"this_property": ["r²SCAN single point with band energies, 5 runs (9 atoms, 240 k-points): from 11 s (bands at 104 k-points) to 56 s (bands at 320 k-points) on 16 vCPUs, summing to 2.1 min.", "BoltzTraP2, band interpolation and Boltzmann transport, 3 runs (9 atoms): from 4 s (6 bands, 104 irreducible k-points) to 6 s (7 bands, 700 irreducible k-points) on 4 vCPUs (Intel Xeon), summing to 16 s.", "Together these used 35 vCPU-minutes."]}}